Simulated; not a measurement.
{"formula": "Y2Ru3Si", "space_group": "R-3m", "property": "magnetocrystalline anisotropy and orbital moments", "method": {"name": "r²SCAN with spin–orbit coupling, in the projected form, by second variation, summed by tetrahedra, without the spins' canting", "program": "dft", "known_error": "On 20 ferromagnetic metals in our tests, given their measured structures and orders, it had the measured easy direction for 16 and the anisotropy constant within a factor of two for 10, but another order can reverse its sign. r²SCAN has no unique form for spins that can tilt. On 60 random magnets with small cells, in the DFT code but with smearing, older PAW data and coarser k-meshes, the spin–orbit part in its multicollinear form, which we trust less, differed from the projected form's by a median of 21%, and had the other sign for 6."}, "notes": ["The anisotropy is for 0 K, and includes the dipolar energy. We haven't tested the orbital moments against measurements.", "The remaining notes are on the crystal's structure and ground state.", "r²SCAN can give a metal moments that are too large, or that the real one lacks, and can choose the wrong order."], "caution": "The crystal's structure or ground state is in some doubt; see the notes after the results.", "structure": {"cell": {"a": 5.481, "c": 11.969}, "sites": [["Y", "6c", 0, 0, 0.3721], ["Ru", "9d", 0.5, 0, 0.5], ["Si", "3a", 0, 0, 0]], "relaxed_in": "r²SCAN", "starting_structure": "a calculated one from the Alexandria database"}, "values": {"anisotropy_constant_MJ_per_m3": 2.74, "anisotropy_energy_meV_per_magnetic_atom": 0.59, "easy_axis": "c", "direction_is_clear_of_the_k_point_error": true, "orbital_moments_μB": {"spins along c": {"Ru": 0.058}, "spins along a": {"Ru": 0.046}}}, "ground_state": {"method": "r²SCAN", "program": "dft", "energy_above_hull_meV_per_atom": 58, "magnetic_order": "antiferromagnetic", "kind_of_order_is_decided_in_this_method": false}, "notes_on_the_results": {"notes": ["In the calculated order, spins are parallel out to 2.74 Å, and opposed in all of the Ru–Ru pairs at 4.29 Å and in none at 4.75 Å. The real crystal's pattern can be another.", "Spin–orbit coupling is added to the collinear state by second variation. In r²SCAN the spin moments within atomic spheres are Ru ±0.58 μB.", "The easy axis is c. Spins at right angles to it, along a, cost 0.59 meV per magnetic atom more, so K = 2.74 MJ/m³, to within about 0.09 from the k-points and how they are summed.", "In meV per magnetic atom, the energy along a less that along c is made of +0.56 from spin–orbit coupling in second variation with smearing, +0.04 from removing the smearing and +0.00 from the dipolar fields between the atoms (without a sample's shape). Half the change in each element's spin–orbit energy is Y +0.01, Ru +0.51, Si +0.00. That splits what two elements cause together equally between them, and would add up to the first part if second order were exact.", "Orbital moments are means over a site's atoms, projected on orthogonalised (Löwdin) atomic orbitals, in second variation, and positive where parallel to the atom's spin.", "The dipolar part is summed over the spin density of the run without spin–orbit coupling. It leaves out each atom's field on itself, taking an atom to be all the points that lie nearest to it.", "In its projected form, r²SCAN sees the spin density only along the direction that is being tested, so a tilt of the spins away from that direction has no exchange field. Symmetry lets the spins cant when they lie along some of these directions. The projected form leaves out the energy of that canting, which can exceed the whole anisotropy, and reverse its sign.", "The finest k-mesh has 1,568 points. The directions' energies are summed on it by tetrahedra, which have no smearing but converge more slowly with the k-mesh. The density, the spin and orbital moments and the elements' shares have a Gaussian smearing of 0.1 eV. The PAW data and the cutoff, of 495 eV, are the defaults of the DFT code.", "The remaining notes are on the crystal's structure and ground state.", "The magnetic order is undecided, since the lowest states are too close to rank with confidence.", "The ground state leaves out spin–orbit coupling, which is strong on Ru, and can change or remove the moments, and with them the order and any gap."]}, "run_times": {"this_property": ["r²SCAN single point (12 atoms, 196 k-points, spin-polarised): 48 s on 4 vCPUs (Intel Xeon).", "NumPy and SciPy, dipolar sum over the spin density: 12 s on 4 vCPUs (Intel Xeon).", "r²SCAN single point with force-theorem magnetic anisotropy, continued from the converged state (12 atoms, 196 k-points, 1,568-point k-mesh for the non-self-consistent bands, spin-polarised): 7.6 min on 4 vCPUs (Intel Xeon).", "Together these used 34 vCPU-minutes."]}}